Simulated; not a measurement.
{"material": "amorphous SiO₂/largely crystalline HfO₂ with an oxide layer of 75% Tb and 25% Pr", "family": "dipole layers between amorphous silica and largely crystalline hafnia", "design": {"dopant": "Pr", "codopant": "Tb", "share": 75}, "added_cations_1e14_per_cm2": {"Pr": 1.81, "Tb": 5.44}, "method": "Learned potentials made this structure. NEP89 quenched the two films, and PET-MAD relaxed them, and then, with every mass set to 25 u, melted the middle of the stack at 5000 K, held it at 3200 K for 4.5 ps, cooled it to 1400 K in 9 ps and then to 100 K, and relaxed it. r²SCAN in our DFT code at 500 eV (PAW, Γ point, dipole correction) then relaxed it for up to 12 steps, towards 0.12 eV/Å. Atoms tagged 0 stayed where the potentials put them, and those tagged 2 moved as one body. The undoped stacks' and crystalline oxides' values were calculated beforehand in our DFT code, with the same PAW files. A threshold shift is the vacuum step of a blank, which is the same stack with a layer of HfO₂, less this stack's. The learned potential is poor for open 4f shells, so it melted La in place of Pr, and only the DFT relaxation tells the two apart. There Pr is trivalent, with its 4f electrons held in the core, so their levels are left out of the gap. The learned potential is poor for open 4f shells, so it melted Y in place of Tb, and only the DFT relaxation tells the two apart. There Tb is trivalent, with its 4f electrons held in the core, so their levels are left out of the gap.", "check_against_measurements": "This method missed its check: for six elements, differences between mean shifts were 0.32 V off, where 0.25 was allowed and predicting no change gives 0.44. That supports a large change's direction, and not its size. The other quantities are unchecked. No measured shift was compared for Pr. No measured shift was compared for Tb.", "limits": "There is no silicon channel, gate metal or fixed charge, and the layer was put at the interface by hand. The potentials have no explicit long-range electrostatics. PET-MAD's energies favour large dipoles more than r²SCAN's do, so it probably exaggerates differences between layers. The slab's free faces can set its gap. The melt's height is fixed by an assumed volume for each oxide, which the added thickness mostly repeats.", "note": "This is one small glass. Its step scatters from glass to glass by 0.6 to 1.2 V, depending on the layer, so only the mean of many is a prediction. A state's shares are as our DFT code divides it among the atoms, and another division would give other shares.", "caution": "Some of these results are doubtful; see the notes after them.", "zero_of_the_shifts": "The blank only adds HfO₂ to HfO₂, which should shift nothing, yet its vacuum step lies 0.26 ± 0.05 V from that of the stack with no layer, for an unknown cause. So the zero of these shifts is unsure by about that much, and those from the blank were mostly more negative than the measured ones.", "threshold_shift_of_all_cells_V": {"mean": -0.464, "standard_error": 0.074, "cells": 128, "mean_from_the_stack_with_no_layer": -0.199}, "r2SCAN": {"vacuum_step_hafnia_less_silica_eV": -0.364, "slab_gap_eV": 4.211, "highest_filled_state_shares": {"O": 0.95, "Si": 0.02, "Hf": 0.01, "Tb": 0.02, "Pr": 0.0}, "lowest_empty_state_shares": {"O": 0.67, "Si": 0.26, "Hf": 0.01, "Tb": 0.02, "Pr": 0.03}, "threshold_shift_V": -1.025, "largest_force_left_eV_per_angstrom": 0.413, "dopants": {"Pr": {"effective_coordination_number": 5.15, "oxygen_bond_angstrom": 2.415, "share_of_its_oxygens_on_Si": 0.4, "share_of_its_oxygens_on_Hf": 0.6}, "Tb": {"effective_coordination_number": 5.64, "oxygen_bond_angstrom": 2.297, "share_of_its_oxygens_on_Si": 0.5, "share_of_its_oxygens_on_Hf": 0.46}}, "Si_O_Si_bridges": 40, "oxygens_on_one_Si": 15, "O_O_bonds": 0}, "structure_from_the_learned_potentials": {"cell_angstrom": [10.5, 10.5, 29.0], "elements": "O O O Si O O Si Si O O O O O O Si O O Si Si O O O Si O O Si Si Si Si O O O Si Si O O O O O O O O O Si O Si O O O O O O Si Si Si O Si O Si O Si O O Si O Si Si O O O O O O O Hf O O O Hf O O O Hf O O O O Hf Hf Hf O Hf Hf Hf O Hf Hf O Hf O Hf Hf O O O Hf Hf O O O O O Hf O O O Hf O O O Hf Hf O Hf O Hf Hf O O O O O O O O O Hf O O O O O O O O O O Tb O O O Tb Pr Pr Tb Tb O O O O Tb O Tb O", "tags": "00101011101100111000011000001111010101111000110011001100011111110000110021212221121112122211212111211121221221111212221222212111111222112222121211111111111111111111", "positions_angstrom": [[1.993, 1.491, 8.728], [4.124, 2.274, 7.331], [10.382, 8.398, 12.321], [9.264, 4.665, 5.807], [9.287, 9.581, 15.23], [5.684, 2.677, 5.3], [4.215, 10.456, 9.241], [2.777, 3.825, 11.057], [5.796, 10.126, 11.664], [8.797, 4.752, 7.362], [8.843, 10.382, 12.651], [0.777, 5.543, 8.99], [2.145, 7.383, 7.791], [10.11, 0.345, 8.484], [7.852, 6.667, 13.484], [7.494, 7.322, 14.924], [3.456, 3.6, 9.573], [0.971, 0.713, 7.721], [4.201, 2.12, 5.725], [4.209, 0.537, 5.363], [8.827, 8.846, 5.816], [3.144, 2.584, 11.952], [8.632, 10.392, 9.134], [0.707, 1.694, 6.438], [6.186, 9.282, 5.796], [2.077, 8.446, 6.559], [9.853, 7.606, 6.126], [4.667, 9.713, 6.184], [6.314, 1.009, 10.906], [3.418, 9.899, 13.15], [7.892, 7.821, 12.308], [6.726, 4.441, 9.271], [0.854, 7.152, 8.756], [10.449, 4.707, 10.099], [7.365, 2.613, 7.43], [9.241, 5.844, 13.648], [4.688, 10.034, 7.773], [3.138, 9.89, 10.167], [1.877, 6.747, 12.359], [0.982, 7.904, 10.14], [5.63, 9.13, 14.11], [10.065, 7.369, 7.753], [2.804, 2.816, 5.152], [7.881, 3.848, 8.348], [5.178, 1.135, 9.705], [10.022, 5.118, 14.877], [1.689, 9.894, 7.163], [1.978, 3.761, 7.429], [0.965, 4.481, 14.41], [4.454, 7.696, 12.155], [3.549, 8.567, 5.883], [7.71, 10.076, 7.82], [4.849, 9.238, 12.726], [3.445, 6.5, 12.637], [2.926, 2.761, 8.298], [8.186, 3.61, 5.134], [1.425, 3.113, 6.044], [8.889, 9.194, 10.229], [9.194, 0.349, 14.224], [9.192, 3.86, 15.509], [8.924, 8.982, 11.863], [10.072, 5.922, 11.16], [6.33, 2.363, 11.75], [0.569, 7.171, 11.544], [9.304, 6.249, 5.39], [7.235, 2.443, 5.808], [7.643, 9.903, 6.209], [7.726, 0.898, 5.518], [9.217, 3.775, 9.566], [3.718, 5.132, 11.637], [0.268, 4.088, 5.473], [0.856, 7.983, 5.575], [8.271, 4.724, 23.814], [6.581, 9.818, 18.123], [1.727, 2.971, 23.438], [0.99, 1.099, 16.76], [8.269, 1.224, 23.809], [0.256, 9.972, 22.052], [9.642, 8.221, 22.339], [4.174, 1.234, 20.222], [6.704, 8.221, 20.034], [0.254, 2.973, 22.05], [5.316, 8.235, 18.48], [1.167, 9.583, 18.762], [9.421, 4.73, 20.194], [2.978, 9.979, 21.854], [3.762, 8.169, 19.973], [1.728, 9.972, 23.44], [1.728, 6.47, 23.434], [6.978, 6.471, 23.442], [3.656, 6.193, 14.21], [2.963, 2.99, 19.765], [4.394, 8.224, 22.336], [2.762, 10.136, 19.741], [3.022, 8.224, 23.806], [8.002, 9.857, 19.742], [7.973, 6.527, 19.726], [6.92, 4.659, 19.8], [6.975, 2.971, 23.438], [3.99, 10.174, 18.17], [8.134, 2.939, 19.709], [1.015, 2.603, 15.449], [0.579, 1.222, 23.866], [4.251, 2.94, 18.232], [3.022, 4.721, 23.804], [9.642, 1.222, 22.338], [0.069, 0.927, 18.495], [5.831, 8.225, 23.866], [5.504, 2.97, 22.048], [6.436, 6.562, 18.157], [6.876, 2.914, 17.982], [1.682, 1.449, 19.653], [5.508, 1.217, 18.351], [2.98, 6.473, 21.85], [3.898, 6.106, 17.901], [5.506, 6.473, 22.052], [4.389, 1.221, 22.338], [0.581, 4.724, 23.864], [6.92, 1.21, 19.837], [8.23, 9.972, 21.855], [6.977, 9.972, 23.438], [9.64, 4.722, 22.339], [8.272, 8.222, 23.812], [5.533, 4.663, 18.281], [0.581, 8.219, 23.865], [2.795, 6.262, 19.612], [0.059, 4.858, 18.382], [5.107, 8.362, 16.485], [10.476, 6.255, 15.958], [9.166, 10.026, 18.055], [4.188, 4.761, 20.156], [8.228, 6.472, 21.856], [0.256, 6.471, 22.044], [5.83, 4.722, 23.863], [9.398, 1.134, 20.243], [1.392, 4.022, 16.993], [4.393, 4.722, 22.334], [5.828, 1.221, 23.865], [2.975, 2.967, 21.851], [3.021, 1.223, 23.814], [1.625, 4.532, 19.742], [8.226, 2.975, 21.854], [1.316, 6.613, 18.311], [5.508, 9.973, 22.046], [7.858, 1.114, 14.742], [9.67, 2.894, 18.328], [7.731, 0.9, 10.055], [6.032, 4.393, 11.302], [5.691, 1.073, 16.333], [1.924, 8.29, 16.091], [6.664, 5.61, 13.052], [7.154, 2.89, 15.819], [3.274, 10.098, 15.77], [1.887, 0.855, 12.475], [5.56, 6.563, 15.364], [2.167, 6.035, 16.065], [2.524, 1.69, 14.618], [1.147, 3.873, 10.889], [5.804, 4.599, 16.23], [10.469, 1.348, 14.054], [10.474, 8.246, 17.212], [9.253, 8.222, 20.24], [6.978, 9.707, 15.763], [9.204, 6.396, 18.181]]}, "structure_after_r2SCAN": {"cell_angstrom": [10.5, 10.5, 29.0], "elements": "O O O Si O O Si Si O O O O O O Si O O Si Si O O O Si O O Si Si Si Si O O O Si Si O O O O O O O O O Si O Si O O O O O O Si Si Si O Si O Si O Si O O Si O Si Si O O O O O O O Hf O O O Hf O O O Hf O O O O Hf Hf Hf O Hf Hf Hf O Hf Hf O Hf O Hf Hf O O O Hf Hf O O O O O Hf O O O Hf O O O Hf Hf O Hf O Hf Hf O O O O O O O O O Hf O O O O O O O O O O Tb O O O Tb Pr Pr Tb Tb O O O O Tb O Tb O", "tags": "00101011101100111000011000001111010101111000110011001100011111110000110021212221121112122211212111211121221221111212221222212111111222112222121211111111111111111111", "positions_angstrom": [[1.993, 1.491, 8.728], [4.124, 2.274, 7.331], [10.088, 8.219, 12.205], [9.264, 4.665, 5.807], [9.244, 8.966, 14.733], [5.684, 2.677, 5.3], [4.479, 10.438, 9.339], [2.684, 3.802, 10.948], [5.633, 9.843, 10.953], [8.797, 4.752, 7.362], [8.312, 9.961, 12.4], [0.781, 5.534, 8.966], [2.145, 7.383, 7.791], [10.11, 0.345, 8.484], [7.528, 6.203, 13.014], [7.322, 6.9, 14.461], [3.513, 3.599, 9.525], [0.971, 0.713, 7.721], [4.201, 2.12, 5.725], [4.209, 0.537, 5.363], [8.827, 8.846, 5.816], [3.32, 2.661, 11.831], [8.673, 10.308, 9.087], [0.707, 1.694, 6.438], [6.186, 9.282, 5.796], [2.077, 8.446, 6.559], [9.853, 7.606, 6.126], [4.667, 9.713, 6.184], [6.452, 0.868, 10.819], [3.452, 9.741, 12.84], [7.696, 7.312, 11.809], [6.696, 4.317, 9.301], [0.854, 7.152, 8.756], [10.446, 4.627, 10.024], [7.365, 2.613, 7.43], [8.727, 5.125, 13.091], [4.688, 10.034, 7.773], [3.155, 10.142, 10.096], [1.803, 6.917, 12.414], [0.972, 7.912, 10.137], [5.877, 9.101, 13.482], [10.065, 7.369, 7.753], [2.804, 2.816, 5.152], [7.881, 3.848, 8.348], [5.362, 1.286, 9.611], [9.67, 4.52, 14.274], [1.689, 9.894, 7.163], [1.978, 3.761, 7.429], [0.54, 3.796, 13.723], [4.38, 7.55, 11.852], [3.549, 8.567, 5.883], [7.71, 10.076, 7.82], [4.835, 9.067, 12.321], [3.345, 6.444, 12.432], [2.926, 2.761, 8.298], [8.186, 3.61, 5.134], [1.425, 3.113, 6.044], [8.777, 8.965, 10.003], [9.089, -0.199, 13.844], [8.86, 3.363, 15.088], [8.627, 8.611, 11.6], [10.184, 5.793, 11.145], [6.372, 1.995, 11.934], [0.517, 7.135, 11.51], [9.304, 6.249, 5.39], [7.235, 2.443, 5.808], [7.643, 9.903, 6.209], [7.726, 0.898, 5.518], [9.212, 3.722, 9.495], [3.419, 5.201, 11.353], [0.268, 4.088, 5.473], [0.856, 7.983, 5.575], [7.805, 4.078, 23.199], [6.098, 9.232, 17.643], [1.261, 2.325, 22.823], [0.646, 0.48, 16.181], [7.802, 0.579, 23.195], [-0.211, 9.326, 21.438], [9.176, 7.576, 21.724], [3.715, 0.605, 19.619], [6.246, 7.528, 19.395], [-0.213, 2.328, 21.436], [4.849, 7.604, 17.86], [0.684, 8.962, 18.188], [8.981, 4.111, 19.569], [2.512, 9.333, 21.24], [3.307, 7.558, 19.381], [1.261, 9.326, 22.826], [1.262, 5.825, 22.819], [6.512, 5.826, 22.827], [3.541, 5.916, 13.922], [2.495, 2.351, 19.16], [3.927, 7.578, 21.722], [2.295, 9.508, 19.139], [2.556, 7.578, 23.192], [7.552, 9.216, 19.153], [7.561, 5.892, 19.079], [6.486, 4.064, 19.204], [6.508, 2.326, 22.824], [3.547, 9.574, 17.586], [7.724, 2.317, 19.102], [0.7, 2.085, 14.957], [0.112, 0.577, 23.252], [3.813, 2.314, 17.646], [2.556, 4.076, 23.19], [9.175, 0.576, 21.724], [-0.386, 0.27, 17.862], [5.364, 7.58, 23.252], [5.037, 2.325, 21.434], [6.037, 5.948, 17.436], [6.462, 2.312, 17.427], [1.225, 0.82, 19.021], [5.099, 0.623, 17.806], [2.514, 5.828, 21.236], [3.529, 5.597, 17.37], [5.04, 5.828, 21.437], [3.923, 0.576, 21.724], [0.114, 4.079, 23.249], [6.489, 0.616, 19.287], [7.763, 9.327, 21.241], [6.51, 9.326, 22.824], [9.173, 4.077, 21.724], [7.806, 7.576, 23.197], [5.086, 4.022, 17.726], [0.114, 7.574, 23.25], [2.346, 5.644, 19.038], [-0.362, 4.224, 17.772], [4.801, 7.885, 15.852], [10.218, 5.75, 15.19], [8.651, 9.396, 17.406], [3.732, 4.124, 19.542], [7.762, 5.826, 21.241], [-0.21, 5.826, 21.43], [5.363, 4.076, 23.249], [8.959, 0.469, 19.617], [1.051, 3.49, 16.419], [3.926, 4.076, 21.72], [5.361, 0.576, 23.25], [2.508, 2.322, 21.237], [2.554, 0.578, 23.2], [1.181, 3.906, 19.154], [7.759, 2.33, 21.24], [0.903, 5.988, 17.714], [5.042, 9.327, 21.431], [7.959, 0.595, 14.677], [9.28, 2.251, 17.738], [7.894, 0.85, 10.06], [5.607, 3.883, 11.117], [5.39, 0.49, 15.796], [1.621, 7.762, 15.616], [6.187, 5.293, 12.72], [6.761, 2.282, 15.227], [2.894, 9.631, 15.3], [1.983, 0.757, 12.045], [5.46, 5.952, 15.039], [1.909, 5.581, 15.547], [2.337, 1.356, 14.24], [1.099, 3.639, 10.692], [5.312, 3.913, 15.701], [10.368, 0.725, 13.436], [10.078, 7.638, 16.534], [8.805, 7.577, 19.61], [6.841, 9.185, 15.414], [8.79, 5.731, 17.508]]}, "notes_on_the_results": {"known_limit": "Where our DFT code holds a lanthanide's 4f shell in the core, it uses pslibrary's PAW files with an added f projector. That projector was set by agreement with VASP, so a repeat in VASP isn't wholly independent. "}, "run_times": ["melt and quench of 2 cells with the learned potential PET-MAD, 64 runs (164 atoms): 2,642 to 5,636 s each on 4 vCPUs (AMD EPYC, Intel Xeon).", "r²SCAN relaxation in our DFT code, 128 runs (164 atoms): 145 to 1,518 s each on 16 vCPUs (AMD EPYC, Intel Xeon).", "HSE06 single point in our DFT code, 4 runs (164 atoms): 459 to 726 s each on 16 vCPUs (AMD EPYC)."]}